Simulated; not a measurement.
{"formula": "Sr2Eu2SnF10", "space_group": "I4/mmm", "property": "orbital make-up of the electronic states", "method": {"name": "r²SCAN, with Löwdin's projections of the states", "program": "our DFT code", "known_error": "In our tests on 61 crystals, our DFT code and VASP agreed within 0.05 eV on a centre and 1 point on a share nine times in ten, but another choice of orbitals often changes a share by 10 to 60% of itself, and typically moves a centre by 0.1 eV, or by 0.3 for an early metal's d and 0.7 for a metal's p."}, "notes": ["Our DFT code projects the states on free atoms' orbitals, made orthogonal by Löwdin's method, and our own script averages over energy, so counts and shares are approximate.", "A shell's centre is the mean energy of the middle 80% of its filled states, over all its element's atoms, and its marks are the means around their 10% and 90% points. Its count includes its share of the bonds, so a formally empty shell has one too.", "What a shell has below the lowest energy that is counted, as in the 2s bands of N, O and F, is left out, so its count can be short.", "Energies are from the Fermi level, and states are counted down to −12 eV, or −17 for Sn 5s. A shell may have gaps between its marks, so its centre is a mean and needn't be a level. Weight in a distant band can pull a mark far out, and the centre too.", "Densities of states are of both spins, and are converged to about 5%, except beside narrow peaks and in dips. Those at the Fermi level are averaged over about 0.1 eV, so beside a steep edge they take in its tail.", "The rest of the states lies in shells that aren't named, such as most elements' outer s, or in no orbital, as between the atoms. Most metals' empty p shells aren't projected on, so their neighbours' counts and shares take in part of that weight.", "The empty d shell of Sr is projected on for the shares, and not for the counts.", "The d shells of Sr and Eu are wide enough to take in part of the neighbours' states, so their weight in the filled states and at the Fermi level can be too high.", "These states are calculated without spin–orbit coupling, which would split Eu 4f and Sn 5p.", "The remaining notes are on the crystal's structure and ground state.", "r²SCAN can make the volume of a compound of divalent Eu 5% too small.", "Going by its formulas, the lowest mixture of competing phases holds more trivalent Eu than the crystal does. r²SCAN binds that ion too weakly, and so puts the crystal too low against that mixture, by up to about 40 meV per atom.", "r²SCAN can choose the wrong magnetic order in a metal."], "caution": "The crystal's structure or ground state is in some doubt; see the notes after the results.", "structure": {"cell": {"a": 4.104, "c": 29.018}, "sites": [["Sr", "4e", 0, 0, 0.2002], ["Eu", "4e", 0, 0, 0.3999], ["Sn", "2a", 0, 0, 0], ["F", "4d", 0, 0.5, 0.25], ["F", "8g", 0, 0.5, 0.0511], ["F", "8g", 0, 0.5, 0.1505]], "relaxed_in": "r²SCAN", "starting_structure": "a calculated one, made by putting other elements into a structure from the Materials Project or the Crystallography Open Database and relaxing it with the learned potential PET-OMat"}, "values": {"filled_shells": {"Eu 5d": {"electrons_per_atom": 0.6, "centre_eV": -8.14, "lower_mark_eV": -9.2, "upper_mark_eV": -7.0}, "Eu 4f": {"electrons_per_atom": 6.9, "centre_eV": -0.21, "lower_mark_eV": -0.3, "upper_mark_eV": -0.1}, "Sn 5s": {"electrons_per_atom": 1.8, "centre_eV": -7.19, "lower_mark_eV": -10.5, "upper_mark_eV": -4.2}, "Sn 5p": {"electrons_per_atom": 0.7, "centre_eV": -8.26, "lower_mark_eV": -8.9, "upper_mark_eV": -3.4}, "F 2p": {"electrons_per_atom": 5.6, "centre_eV": -7.64, "lower_mark_eV": -8.5, "upper_mark_eV": -7.0}}, "states_at_the_fermi_level_per_eV_per_atom": null, "mean_states_per_eV_per_atom_in_ranges_from_the_fermi_level": {"−1.5 to 0 eV": 0.62, "−0.3 to 0 eV": 3.11, "0 to 0.3 eV": 0.043, "0 to 1.5 eV": 0.14}, "shares_at_the_fermi_level_percent": {"Eu 4f": 94, "Sn 5p": 3, "F 2p": 1, "the rest": 2}, "states_at_the_fermi_level_per_eV_per_atom_of_its_element": null}, "ground_state": {"method": "r²SCAN", "program": "our DFT code", "energy_above_hull_meV_per_atom": 118, "magnetic_order": "ferromagnetic", "kind_of_order_is_decided_in_this_method": false}, "notes_on_the_results": {"notes": ["No value is given for the states at the Fermi level, since the states vary too steeply with energy there for an average to describe them.", "Within 1.5 eV of the Fermi level the density of states, per eV and atom and averaged over about 0.1 eV, is highest (3.84) at −0.20 eV. It stays above half of that from −0.33 to −0.12 eV. Unaveraged, it is under 0.002, as in a gap or a very light band, from about −4.04 to −0.34 eV.", "The remaining notes are on the crystal's structure and ground state.", "The magnetic order is undecided, since the lowest states are too close to rank with confidence.", "r²SCAN puts europium's filled 4f states too high, which often closes a gap, and then makes its magnetic order unreliable. In that functional the crystal's electrons nearly fill whole bands, so the real one may well be a semiconductor."]}, "run_times": {"this_property": ["Our DFT code, r²SCAN single point with density of states, 2 runs (15 atoms, 9×9×9 k-mesh, 16×16×16 k-mesh for the density of states, spin-polarised): 86 s to 2.0 min each on 16 vCPUs (AMD EPYC).", "Of these, the runs added for the analysis of the shells (methods run: r²SCAN) used 23 vCPU-minutes.", "Of these, the runs added for the analysis of the Fermi level (methods run: r²SCAN) used 32 vCPU-minutes.", "A calculation may also rest on runs that weren't added for it."]}}